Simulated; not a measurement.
{"formula": "Ca3NiP4", "space_group": "Immm", "property": "plasma frequency and Fermi velocity", "method": {"name": "r²SCAN", "program": "The DFT code and BoltzTraP2 26.3.1", "known_error": "In our tests on 28 metals, its plasma frequencies missed the measured ones by 13% in the median and were mostly too high, most of all in the magnets Fe and FeSn, at 1.7 and 2.6 times the measured."}, "notes": ["BoltzTraP2 interpolated the bands from 1610 irreducible k-points. The sums over the Fermi surface are at 300 K, without spin–orbit coupling. The plasma frequency is Drude's, unscreened. All electrons are taken to have one mean free path λ, which isn't calculated. Correlations that make electrons heavier are left out."], "caution": "Some of these results are doubtful; see the notes after them.", "structure": {"cell": {"a": 4.421, "b": 5.256, "c": 14.339}, "sites": [["Ca", "2a", 0, 0, 0], ["Ca", "4j", 0.5, 0, 0.3084], ["Ni", "2c", 0.5, 0.5, 0], ["P", "8l", 0, 0.2867, 0.383]], "relaxed_in": "r²SCAN", "starting_structure": "a calculated one from the Alexandria database"}, "values": {"plasma_frequency_eV": 1.4, "rms_fermi_velocity_1e5_m_per_s": 2.62, "resistivity_times_mean_free_path_1e-16_ohm_m2": 72.1, "lowest_plasma_frequency_eV": 0.77, "highest_plasma_frequency_eV": 1.92, "resistivity_times_mean_free_path_along_best_axis_1e-16_ohm_m2": 44.8, "resistivity_times_mean_free_path_along_worst_axis_1e-16_ohm_m2": 198}, "ground_state": {"method": "r²SCAN", "program": "dft", "energy_above_hull_meV_per_atom": 79, "magnetic_order": "none"}, "notes_on_the_results": {"notes": ["The plasma frequency is 1.92 eV along b, 1.28 along a and 0.77 along c, with a root mean square of 1.40. On their own k-mesh, these sums have 0.23 states per eV and atom at the Fermi level.", "The resistivity times λ is 44.8 × 10⁻¹⁶ Ω m² along b, 70.2 along a and 198 along c, with a harmonic mean of 72.1.", "In this method it has few carriers, whose number rests on a slight overlap of the bands, so these figures are only rough."]}, "run_times": {"this_property": ["r²SCAN single point with band energies (8 atoms, 288 k-points, bands at 93 k-points): 13 s on 4 vCPUs (AMD EPYC).", "r²SCAN single point with band energies, 6 runs (8 atoms, 288 k-points): from 6 s (bands at 320 k-points) to 16 s (bands at 1,610 k-points) on 16 vCPUs (AMD EPYC), summing to 57 s.", "BoltzTraP2, band interpolation and Boltzmann transport, 4 runs (8 atoms, 3 bands): from 2 s (93 irreducible k-points) to 12 s (1,610 irreducible k-points) on 4 vCPUs (Intel Xeon), summing to 19 s.", "Together these used 17 vCPU-minutes."]}}